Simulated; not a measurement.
{"formula": "Ta6MoIr", "space_group": "I4/mmm", "property": "electric field gradients and quadrupole couplings", "method": {"name": "r²SCAN", "program": "dft", "known_error": "These runs use's own PAW data, which differ from the ground state's."}, "notes": ["The gradients are for atoms at rest. Vzz is the tensor's principal value of largest size. A coupling is the size of eQVzz/h, for the isotope's tabulated quadrupole moment Q (Stone, IAEA, INDC(NDS)-0833, 2021). A site's number counts its element's sites in the structure's order.", "Spin–orbit coupling is left out, which can move the gradients at and beside Ta and Ir. In our tests it moved some heavy elements' by next to nothing, and Bi's in Bi₂Se₃ by over half."], "caution": "Some of these results are doubtful; see the notes after them.", "values": {"sites": {"Ta1": {"Vzz_1e21_V_per_m2": 18.2, "asymmetry": 0.0, "isotope": "181Ta", "quadrupole_coupling_size_MHz": 1392, "highest_NQR_line_MHz": 298}, "Ta2": {"Vzz_1e21_V_per_m2": -2.67, "asymmetry": 0.49, "isotope": "181Ta", "quadrupole_coupling_size_MHz": 205, "highest_NQR_line_MHz": 42.8}, "Mo": {"Vzz_1e21_V_per_m2": -12.2, "asymmetry": 0.0, "isotope": "95Mo", "quadrupole_coupling_size_MHz": 6.51, "highest_NQR_line_MHz": 1.95}, "Ir": {"Vzz_1e21_V_per_m2": 2.56, "asymmetry": 0.0, "Vzz_axis": "along c", "isotope": "191Ir", "quadrupole_coupling_size_MHz": 50.5, "highest_NQR_line_MHz": 25.3}}}, "structure": {"cell": {"a": 4.549, "c": 13.212}, "sites": [["Ta", "4e", 0, 0, 0.2485], ["Ta", "8g", 0, 0.5, 0.1213], ["Mo", "2a", 0, 0, 0], ["Ir", "2b", 0, 0, 0.5]], "relaxed_in": "r²SCAN", "starting_structure": "a calculated one from the Alexandria database"}, "ground_state": {"method": "r²SCAN", "program": "dft", "energy_above_hull_meV_per_atom": 17, "magnetic_order": "none"}, "notes_on_the_results": {"notes": ["By Löwdin's projections in the DFT code, Ir's d orbitals hold 7.80 electrons, and dxy + dx²−y² − (dxz + dyz)/2 − dz² is +0.04, with z along the axis of Vzz. These counts move charge from anions to cations, so they compare only between sites with like neighbours, and to about 0.03 electron. A positive imbalance makes Vzz more positive, but uneven p orbitals, which aren't counted, often outweigh it.", "The gradient at Ir is less sure than the known error says.", "At Ta1, Ta2 and Mo, a coarser mesh of k-points may change the gradient by up to a quarter, or by 0.04 × 10²¹ V/m² where it is small."]}, "run_times": {"this_property": ["r²SCAN single point with electric field gradients (8 atoms, 3,087 k-points): 96 s on 4 vCPUs (Intel Xeon).", "r²SCAN single point with electric field gradients on a coarser k-mesh as a check (8 atoms, 1,600 k-points): 42 s on 4 vCPUs (Intel Xeon).", "r²SCAN single point (8 atoms, 800 k-points): 18 s on 4 vCPUs (AMD EPYC).", "Together these used 10 vCPU-minutes."]}}